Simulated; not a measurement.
{"formula": "Mg8RhAg2", "space_group": "C2/m", "property": "relaxed structure and formation energy", "method": {"name": "r²SCAN", "program": "dft", "known_error": "On alloys and other crystals with few anions or none in our tests, it missed measured formation enthalpies by 0.05 eV per atom and volumes by 1.5% on average. Its competing phases and elements may have used any of our builds. Put on one zero, their energies agreed within 0.13 meV per atom in nine of ten, but about one magnetic run in fifty ended in another state."}, "notes": ["A learned potential took the relaxation's first steps, and DFT finished it. No distortion of lower symmetry was looked for, except any that an order of spins or orbitals brings, so the crystal may be unstable against one.", "The hull is built from a list of measured and predicted phases of these elements, in the same method. Most of those were relaxed by a learned potential and then loosely by DFT, which in a few left the potential's cell as it was.", "In our tests the cohesive energies of 22 transition metals missed by 0.4 eV per atom on average, and a compound carries its elements' errors in proportion.", "The states at the Fermi level are averaged over about 0.1 eV.", "A label such as Mg1 counts that element's sites, in the structure's order.", "The formation energy is relative to hcp Mg, fcc Rh and fcc Ag.", "Our list of phases has no other structure of this formula, so none was compared."], "structure": {"cell": {"a": 15.001, "b": 4.631, "c": 6.623, "beta": 112.15}, "sites": [["Mg", "4i", 0.1057, 0, 0.426], ["Mg", "4i", 0.1602, 0, 0.9223], ["Mg", "4i", 0.3229, 0, 0.7654], ["Mg", "4i", 0.4785, 0, 0.2186], ["Rh", "2a", 0, 0, 0], ["Ag", "4i", 0.3128, 0, 0.3287]], "relaxed_in": "r²SCAN", "before_relaxation": {"source": "a calculated one from the Alexandria database", "space_group": "C2/m", "cell": {"a": 15.134, "b": 4.639, "c": 6.74, "beta": 113.26}, "sites": [["Mg", "4i", 0.1075, 0, 0.4251], ["Mg", "4i", 0.1595, 0, 0.9183], ["Mg", "4i", 0.3236, 0, 0.7684], ["Mg", "4i", 0.4793, 0, 0.2211], ["Rh", "2a", 0, 0, 0], ["Ag", "4i", 0.313, 0, 0.3297]]}}, "values": {"formation_energy_eV_per_atom": -0.185, "energy_above_hull_meV_per_atom": 40, "cohesive_energy_eV_per_atom": 2.45, "band_gap_eV": 0.0, "states_at_fermi_level_per_eV_per_atom": 0.33, "unenhanced_sommerfeld_coefficient_mJ_per_K2_per_mol_of_atoms": 0.78, "density_g_per_cm3": 4.0, "volume_Å3_per_atom": 19.37, "magnetic_order": "none", "dimensions_of_bonding": 3, "is_polar": false, "nearest_neighbours_Å": {"Mg–Rh": 2.64, "Mg–Ag": 2.8}, "neighbours": {"Mg1": "1 Rh at 2.66 Å, 3 Ag (2 at 2.83 and 1 at 3.40 Å) and 6 Mg at 2.99 to 3.19 Å", "Mg2": "1 Rh at 2.64 Å, 3 Ag (1 at 2.80 and 2 at 2.97 Å) and 6 Mg at 2.99 to 3.07 Å", "Mg3": "3 Ag (1 at 2.84 and 2 at 2.99 Å) and 8 Mg at 2.94 to 3.19 Å", "Mg4": "2 Rh at 2.81 Å, 2 Ag at 2.84 and 3.42 Å and 8 Mg at 2.94 to 3.53 Å", "Rh": "8 Mg (2 at 2.64, 2 at 2.66 and 4 at 2.81 Å) [distorted cube]", "Ag": "11 Mg (9 at 2.80 to 2.99 and 2 at 3.40 to 3.42 Å)"}, "lowest_mixture_of_other_formulas": [{"formula": "Mg44Rh7", "space_group": "F-43m", "share_of_atoms": 0.618, "formation_energy_eV_per_atom": -0.228, "structure_is_from": "the Materials Project"}, {"formula": "MgAg", "space_group": "Pm-3m", "share_of_atoms": 0.364, "formation_energy_eV_per_atom": -0.211, "structure_is_from": "the Materials Project"}, {"formula": "Mg2Rh", "space_group": "I4/mmm", "share_of_atoms": 0.018, "formation_energy_eV_per_atom": -0.429, "structure_is_from": "the Materials Project"}], "energy_above_that_mixture_meV_per_atom": 40}, "notes_on_the_results": {"notes": ["No lower state came from starting with parallel or opposed spins."]}, "run_times": {"relaxation_and_ground_state": ["The learned potential PET-MAD, first guess at the structure, which DFT may not use (11 atoms): 13 s on 4 vCPUs (AMD EPYC).", "r²SCAN single point, 5 runs (11 atoms): from 11 s (192 k-points, light settings) to 17 s (240 k-points, light settings) on 4 vCPUs (AMD EPYC), summing to 67 s.", "r²SCAN single point, 7 runs: from 8 s (11 atoms, 160 k-points, spin-polarised, light settings) to 32 s (22 atoms, 120 k-points, spin-polarised, light settings) on 16 vCPUs (AMD EPYC), summing to 2.0 min.", "r²SCAN relaxation, 2 runs (11 atoms): 13 s (200 k-points, 6 steps) and 17 s (432 k-points, 4 steps) on 16 vCPUs (AMD EPYC).", "r²SCAN single point with band energies (11 atoms, 243 k-points, bands at 282 k-points): 11 s on 16 vCPUs (AMD EPYC).", "Together these used 49 vCPU-minutes."]}}